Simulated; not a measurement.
{"formula": "MgGa2SiAs4", "space_group": "I-42m", "property": "electronic permittivity and Born charges", "method": {"name": "HSE06 perturbation theory, with the ions held, on the structure from r²SCAN", "program": "dft", "known_error": "In our tests of HSE06 on 19 crystals without moments, the electronic permittivity was typically 2% from the measured one, and at worst 35% too low."}, "notes": ["The indices and the reflectance, at normal incidence, hold well below the gap and above the vibrations, and the polarisability is by Clausius and Mossotti's relation. A single permittivity is a mean over directions, and the single index and the reflectance follow from the mean electronic permittivity. The principal indices are listed lowest first, and the birefringence is their spread.", "Tensors have x along a and y in the plane of a and b, and a Born tensor is that of the atom at its site's listed position, with a row for each direction of the field.", "The structure's stability wasn't tested in HSE06.", "The remaining notes are on the crystal's structure and ground state.", "The gap in r²SCAN is typically 20 to 30% too narrow, by our tests."], "caution": "Some of these results are doubtful; see the notes after them.", "values": {"electronic_permittivity": 9.82, "refractive_index": 3.13, "principal_refractive_indices": [3.121, 3.121, 3.158], "birefringence": 0.038, "reflectance_below_the_gap": 0.266, "electronic_polarisability_Å3_per_formula_unit": 32.9, "electronic_permittivity_tensor": [[9.74, 0, 0], [0, 9.74, 0], [0, 0, 9.97]], "born_charges_e": [{"site": "Mg", "mean": 1.74, "tensor": [[1.8, 0, 0], [0, 1.8, 0], [0, 0, 1.61]]}, {"site": "Ga", "mean": 2.36, "tensor": [[2.51, 0.3, 0], [-0.3, 2.51, 0], [0, 0, 2.07]]}, {"site": "Si", "mean": 1.86, "tensor": [[1.6, 0, 0], [0, 1.6, 0], [0, 0, 2.38]]}, {"site": "As", "mean": -2.08, "tensor": [[-2.1, 0.16, 0.07], [0.16, -2.1, 0.07], [0.04, 0.04, -2.03]]}]}, "structure": {"cell": {"a": 5.769, "c": 11.111}, "sites": [["Mg", "2a", 0, 0, 0], ["Ga", "4d", 0, 0.5, 0.25], ["Si", "2b", 0, 0, 0.5], ["As", "8i", 0.2341, 0.2341, 0.3751]], "relaxed_in": "r²SCAN", "starting_structure": "a calculated one from the Alexandria database"}, "ground_state": {"method": "r²SCAN", "program": "dft", "energy_above_hull_meV_per_atom": 14, "magnetic_order": "none"}, "notes_on_the_results": {"notes": ["Where the gap without exact exchange is narrow or closed, as it is here, HSE06's electronic permittivity can be far off."]}, "run_times": {"this_property": ["HSE06 single point (8 atoms, 75 k-points): 20 s on 16 vCPUs (AMD EPYC).", "HSE06 DFPT permittivity and Born charges with their ground state (8 atoms, 75 k-points, 1,600-point non-uniform k-mesh for the field's response in a reduced basis, 2×2×2 k-mesh for the exact exchange in that response): 41 min on 32 vCPUs (AMD EPYC).", "Together these used 22 vCPU-hours."]}}